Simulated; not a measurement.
{"formula": "PtCu3", "space_group": "Pm-3m", "property": "vacancy", "of": {"defect": "Pt vacancy", "charge": 0}, "method": {"name": "r²SCAN supercell, relaxed in a fixed cell", "program": "dft", "known_error": "In 25 pure metals the vacancy's energy was 0.3 eV from the measured one on average and up to 1.1 eV off; no alloy or metallic compound was checked, and of magnetic compounds only two oxides, whose O vacancies were 0.3 and 0.9 eV too high."}, "notes": ["It is in a supercell of 64 atoms that repeats every 10.4 Å.", "In the compound the chemical potential of Pt is at most its element's, and wherever it is lower, the vacancy costs less by as much.", "The values leave out spin–orbit coupling."], "values": {"formation_energy_with_its_atom_put_in_its_element_eV": 1.98, "the_same_with_no_atom_moved_eV": 2.09, "element_as": "fcc Pt (space group Fm-3m)", "change_of_net_moment_muB": 0.0}, "structure": {"cell": {"a": 3.684}, "sites": [["Pt", "1a", 0, 0, 0], ["Cu", "3c", 0, 0.5, 0.5]], "relaxed_in": "r²SCAN", "starting_structure": "a calculated one from the Materials Project"}, "ground_state": {"method": "r²SCAN", "program": "dft", "energy_above_hull_meV_per_atom": 0, "magnetic_order": "none"}, "notes_on_the_results": {"notes": ["Relaxing moves the nearest atoms: 12 Cu by 0.05 Å inwards on average.", "A learned potential (PET-OMat) gave DFT its first guess, and found no other low minimum by pushing the atoms around this vacancy."]}, "run_times": {"this_property": ["The learned potential PET-OMat, relaxations of a supercell with a vacancy (63 atoms, 1 defect position): 24 s on 16 vCPUs (Intel Xeon).", "r²SCAN relaxation in a fixed cell, 2 runs (3×3×3 k-mesh): 86 s (64 atoms, 4 steps) and 2.6 min (63 atoms, 3 steps) on 16 vCPUs (AMD EPYC).", "r²SCAN single point, 3 runs (63 atoms): from 71 s (6×6×6 k-mesh) to 2.8 min (3×3×3 k-mesh, spin-polarised) on 16 vCPUs, summing to 5.3 min.", "r²SCAN single point, 3 runs: from 2 s (4 atoms, 432 k-points) to 87 s (63 atoms, 3×3×3 k-mesh) on 4 vCPUs (AMD EPYC), summing to 95 s.", "Together these used 2.7 vCPU-hours.", "Its runs, timed or not, include those on the perfect crystal, but not any shared ones behind its element's energy."]}}